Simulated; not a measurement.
{"formula": "SnGeO4", "space_group": "Cmmm", "property": "point defect", "of": {"defect": "Cl on O's site", "site": ["O", "4i", 0, 0.3166, 0]}, "method": {"name": "HSE06 supercell at one k-point, with the atoms held where r²SCAN left them after a search in PBEsol, and corrected for its size", "program": "VASP 6.6.1, with our DFT code for the band gap and the permittivities, and pydefect 0.10.1 for the correction", "known_error": "Twenty donors' levels were 0.13 eV from measured ones on average, but the eight deeper than 0.1 eV were 0.3 off and the worst 1.2."}, "notes": ["Charges from +1 to −1 were calculated, in a supercell of 78 atoms whose images lie 9.7 Å apart. There, at one mean-value k-point, away from Γ, VASP relaxed nine defect structures with PBEsol, and then, with r²SCAN, the best at each charge that the defect held. A relaxation stops, often at its first step in the second functional, once it is predicted to gain under 4 meV more in the first or 8 meV in the second, and that gain is counted. One that runs out of steps may have up to 50 meV left. The size correction (after Kumagai and Oba) uses a static permittivity of 11.7 to 13.8 by axis. Of two sites it is on the one that is lowest at a charge of +1, by 1.01 eV in PBEsol. Its other charges were started only there, and on another site its levels may differ.", "Only the nearest neighbours are listed, so longer bonds may be left out.", "The remaining notes are on the crystal's structure and ground state.", "The gap of an oxide of Zn, Cd, In or tetravalent Sn in r²SCAN is often half the real one."], "caution": "Some of these results are doubtful; see the notes after them.", "structure": {"cell": {"a": 6.428, "b": 6.545, "c": 3.043}, "sites": [["Sn", "2a", 0, 0, 0], ["Ge", "2c", 0.5, 0, 0.5], ["O", "4h", 0.2084, 0, 0.5], ["O", "4i", 0, 0.3166, 0]], "relaxed_in": "r²SCAN", "starting_structure": "a calculated one from the Open Quantum Materials Database"}, "values": {"host_band_gap_eV": 2.97, "stable_charges": [1, 0], "transition_levels": [{"charges": "+1/0", "above_valence_band_eV": 2.95, "below_conduction_band_eV": 0.02, "kind": "shallow donor"}]}, "ground_state": {"method": "r²SCAN", "program": "our DFT code", "energy_above_hull_meV_per_atom": 51, "magnetic_order": "none"}, "notes_on_the_results": {"notes": ["VASP then ran HSE06 on two of the defect's structures and on the perfect cell, with the atoms held. Those are the states that were stable in r²SCAN or might become so, and the hybrid hasn't tested any other charge. The valence-band top is the perfect cell's highest level, moved by r²SCAN's step from its k-point to the true top, and the gap of 3.0 eV is HSE06's by our DFT code. These values leave out spin–orbit coupling, which hardly changes the ground state's gap.", "As the Fermi level rises through the gap, the defect's charge goes from +1 to 0. (+1/0) is shallow: no deeper state of its electron was found, and a hydrogen-like model with a calculated band mass of 0.23 free-electron masses binds it by roughly 0.02 eV. No negative state was found to be stable in the gap.", "Counting from the valence-band top, the study from r²SCAN's energies, in the same gap, has (+1/0) shallow, about 0.02 eV from the conduction-band bottom by a hydrogen-like model.", "At a charge of +1, it has 2 Ge at 2.29 Å, 1 Sn at 2.32 Å and 2 O at 2.55 to 2.79 Å, where O had 2 Ge at 1.94 Å, 1 Sn at 2.07 Å and 2 O at 2.40 to 2.70 Å.", "In HSE06 some of the charge is in a band at a charge of 0, so that state is left out.", "At a charge of +1, HSE06 leaves a force of 0.9 eV/Å, net of any in the perfect cell, on an atom, so that state might gain up to some tenths of an eV by relaxing.", "At a charge of −1 the extra electrons spread widely from each of the search's usual starting structures that settled in PBEsol, whose conduction band lies too low. So four distorted starting structures were relaxed again at a k-point where that band lies 1.05 eV higher. None gave a settled structure with those electrons localised in the gap. A DX centre isn't ruled out.", "These further numbers aren't settled. A state at a charge of 0 isn't counted, since some of the charge is in a band. If it is counted, then by HSE06's own states, at +1 and 0, (+1/0) lies 0.84 eV inside the conduction band. The energy of so spread an electron depends on the cell. At its one k-point, the perfect crystal's lowest empty level lies 1.18 eV above the conduction-band bottom, and the electron gains up to 0.16 eV by exchange with itself.", "A shallow level's depth isn't the hybrid's own, since the model takes its mass and permittivity from the study in r²SCAN. HSE06 often makes so wide a gap too narrow, by a few tenths of an eV or, in the widest, by over 2 eV, so levels may lie further from one edge or both than is given, and one just inside the true gap may be missed."]}, "run_times": {"this_property": ["Our DFT code, r²SCAN single point (6 atoms, 128 k-points): 4 s on 4 vCPUs (Intel Xeon 6975P-C).", "Our DFT code, HSE06 single point (6 atoms, 128 k-points): 8 s on 16 vCPUs (Intel Xeon).", "Our DFT code, r²SCAN single point with band energies (6 atoms, 432 k-points, bands at 4 k-points): 6 s on 4 vCPUs (Intel Xeon 6975P-C).", "Our DFT code, r²SCAN DFPT Γ-point phonons, permittivity and Born charges with their ground state (6 atoms, 216 k-points, further k-points of its own for the field's response): 48 s on 4 vCPUs (Intel Xeon 6975P-C).", "pydefect, finite-size charge corrections, 10 runs: 1 to 3 s each on 4 vCPUs, summing to 22 s.", "Its runs, timed or not, include those on the perfect crystal, and the semilocal search for the defect's structures."]}}